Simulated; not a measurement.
{"formula": "La3Ni2Ru2P4", "space_group": "P-3m1", "property": "optical response and colour of a metal", "method": {"name": "r²SCAN", "program": "dft", "known_error": "In our tests on 21 metals, its reflectance near 633 nm missed the measured one by 4 percentage points in the median, but by 19 to 28 in copper, TiN and AuAl₂, and in an earlier test by 38 in VN."}, "notes": ["The spectrum is that of independent particles, without local fields or spin–orbit coupling. The free electrons' damping isn't calculated, but taken as 0.1 eV. The transitions between bands are smeared by 0.1 eV, and their lifetimes, which would smooth peaks and dips, are left out.", "A reflectance is a flat surface's at normal incidence, and the colour is that of its mirror reflection in daylight. They and ε are means over polarisations. The film is free-standing and has that mean ε, and the sunlight is AM1.5G. The sphere is far smaller than the wavelength, and a value for a range is a mean over photon energy. The dip is the lowest clear local minimum from 390 to 750 nm, and its place is only rough.", "r²SCAN misplaces the f levels of La, so the transitions from or to them are unreliable.", "The lowest plasmon is taken as the first energy at which ε₁ rises through zero with an ε₂ under 2, or under 5 if that zero is sharp. The strongest peak of energy loss can lie far higher. Over 8 eV ε₁ often grazes zero, so the plasmon can be many eV wide, and another zero could have counted. Its energy hasn't been tested against measurement."], "structure": {"cell": {"a": 3.957, "c": 15.297}, "sites": [["La", "1a", 0, 0, 0], ["La", "2c", 0, 0, 0.2739], ["Ni", "2d", "1/3", "2/3", 0.14], ["Ru", "2d", "1/3", "2/3", 0.5585], ["P", "2d", "1/3", "2/3", 0.4064], ["P", "2d", "1/3", "2/3", 0.864]], "relaxed_in": "r²SCAN", "starting_structure": "a calculated one from the Alexandria database"}, "values": {"unscreened_plasma_energy_of_free_electrons_eV": 3.47, "least_unscreened_plasma_energy_over_polarisations_eV": 1.09, "polarisation_of_plasmon_and_onset": "across c", "lowest_plasmon_eV": 15.5, "interband_onset_eV": null, "reflectance_percent": {"450 nm": 43, "550 nm": 42, "633 nm": 41, "650 nm": 40}, "permittivity_at_633_nm": {"ε1": 5.4, "ε2": 13}, "dip_in_reflectance": {"wavelength_nm": 690, "reflectance_percent": 39}, "interband_ε2": {"0.5 eV": 43, "0.75 eV": 26, "1 eV": 18, "1.25 eV": 16, "1.5 eV": 15, "2 eV": 13, "3 eV": 10, "5 eV": 6.8}, "colour_CIELAB": {"L*": 71, "a*": -1, "b*": -1, "C*": 1}, "sunlight_absorbed_by_an_opaque_piece_percent": 51, "daylight_through_a_10_nm_film_percent": 33, "width_of_hyperbolic_range_eV": 0.0, "absorption_of_a_small_sphere_in_water_um2_per_um3": {"400 to 700 nm": 17, "700 to 1350 nm": 8.1}, "mean_interband_ε2_from_800_to_2500_nm": 22}, "ground_state": {"method": "r²SCAN", "program": "dft", "energy_above_hull_meV_per_atom": 62, "magnetic_order": "none"}, "notes_on_the_results": {"notes": ["The free electrons' plasma energy is 3.47 eV (4.2 across c and 1.1 along c). The plasmon is given for light polarised across c, where the crystal conducts best. That polarisation's ε₁ first rises through zero at 1.71 eV, but with an ε₂ of 10 that is too damped to count as a plasmon. The lowest zero that is sharp, or has little loss, is the plasmon at 15.50 eV.", "Up to 8 eV, the mean ε₂ of the transitions between bands has a local peak of 9.5 at 5.7 eV. For light polarised across c, the ε₂ of the transitions between bands is already over 1 at 0.3 eV, the lowest energy that is looked at, so no onset is given. A clear window, in which it stays under 1 just above the plasmon, is looked for only where the plasmon lies under 5 eV.", "At 633 nm, depending on the polarisation, it reflects 38% across c and 47% along c, a contrast of 9 points.", "Between 0.5 and 5 eV, a small sphere of it in water absorbs with its most prominent peak at 1.68 eV, where its cross-section for each volume is 14 μm² per μm³ and ε is −0.62 + 10i for the polarisation that absorbs most. By 5 eV that cross-section has risen further, to 42. The sphere's plasmon needs ε₁ near −3.5 and a small ε₂.", "From 0.66 eV to 1.70 eV, ε₁ is negative for one polarisation and positive for another, and that is the widest of several such stretches. But to count as hyperbolic it has to be larger in size than ε₂ in both, and no such range is 0.05 eV wide. Within that stretch it comes nearest at 0.90 eV, where ε is −14 + 25i across c and 9.0 + 16i along c."]}, "run_times": {"this_property": ["r²SCAN single point with independent-particle optics (11 atoms, 363 k-points, 180 bands, k·p interpolation between the k-points): 1.8 min on 4 vCPUs (AMD EPYC)."]}}